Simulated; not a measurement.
{"formula": "YPdGa2", "space_group": "Cmcm", "property": "Raman spectrum", "method": {"name": "harmonic modes at Γ, from force constants by perturbation theory in r²SCAN", "program": "The DFT code, with our own scripts for the modes and their symmetries", "known_error": "In our tests on 8 metals, half of 23 measured Raman lines were met within 2.1%, but three were 13 to 15% off."}, "notes": ["The lines' areas aren't calculated.", "The k-points can move a metal's low modes far: in our tests a denser mesh raised one by half in one metal, and made a large imaginary one real in another."], "caution": "Some of these results are doubtful; see the notes after them.", "structure": {"cell": {"a": 4.409, "b": 10.11, "c": 6.578}, "sites": [["Y", "4c", 0, 0.0888, 0.25], ["Pd", "4c", 0, 0.799, 0.25], ["Ga", "8f", 0, 0.3727, 0.0548]], "relaxed_in": "r²SCAN", "starting_structure": "a calculated one from the Materials Project"}, "values": {"lines_allowed_by_symmetry": 12, "strongest_line_cm-1": null, "strongest_line_percent_of_area": null, "strongest_line_efficiency_1e-9_per_cm_per_sr": null, "total_efficiency_1e-9_per_cm_per_sr": null, "lines": [{"frequency_cm-1": 93, "symmetry": "Ag", "kinetic_energy_and_motion": "Y 47%, Pd 41%"}, {"frequency_cm-1": 93, "symmetry": "B1g", "kinetic_energy_and_motion": "Ga 45%, Pd 44%"}, {"frequency_cm-1": 102, "symmetry": "B3g", "kinetic_energy_and_motion": "Ga 50%, Pd 30%, Y 20%"}, {"frequency_cm-1": 128, "symmetry": "B3g", "kinetic_energy_and_motion": "Pd 52%, Ga 27%, Y 21%"}, {"frequency_cm-1": 131, "symmetry": "B1g", "kinetic_energy_and_motion": "Y 60%, Pd 35%"}, {"frequency_cm-1": 131, "symmetry": "Ag", "kinetic_energy_and_motion": "Pd 48%, Ga 41%"}, {"frequency_cm-1": 148, "symmetry": "B2g", "kinetic_energy_and_motion": "Ga 100%"}, {"frequency_cm-1": 171, "symmetry": "B3g", "kinetic_energy_and_motion": "Ga 53%, Y 35%"}, {"frequency_cm-1": 174, "symmetry": "B3g", "kinetic_energy_and_motion": "Ga 70%, Y 24%"}, {"frequency_cm-1": 196, "symmetry": "Ag", "kinetic_energy_and_motion": "Ga 49%, Y 41%"}, {"frequency_cm-1": 206, "symmetry": "B1g", "kinetic_energy_and_motion": "Ga 50%, Y 30%, Pd 21%"}, {"frequency_cm-1": 223, "symmetry": "Ag", "kinetic_energy_and_motion": "Ga 98%"}], "optical_modes_by_where_symmetry_allows_them": {"Raman": "4Ag + 3B1g + B2g + 4B3g", "infrared": "3B1u + 3B2u + 2B3u", "neither Raman nor infrared": "Au"}}, "ground_state": {"method": "r²SCAN", "program": "dft", "energy_above_hull_meV_per_atom": 0, "magnetic_order": "none"}, "notes_on_the_results": {"notes": ["In r²SCAN the crystal has no gap, so any laser would be in resonance.", "A separate calculation of its harmonic spectrum, by frozen waves, found no imaginary mode at its own wavevectors."]}, "run_times": {"this_property": ["r²SCAN DFPT Γ-point phonons with their ground state (8 atoms, 600 k-points): 8.9 min on 16 vCPUs (AMD EPYC)."]}}